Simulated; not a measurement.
{"formula": "CdV2O6", "space_group": "Pbcn", "property": "effective masses", "method": {"name": "r²SCAN without spin–orbit coupling or phonons, as the bare bands' conductivity masses, averaged over each edge's carriers at 300 K", "program": "The DFT code and BoltzTraP2 26.3.1"}, "notes": ["A carrier's mass is the harmonic mean over directions.", "The distance to the next band is the least at one k-point, among the states within 0.1 eV of the edge.", "Coordinates of k are in the reciprocal axes of the conventional cell.", "The remaining notes are on the crystal's structure and ground state.", "The measured crystal that matches it was made under high pressure, and may be only metastable at normal pressure.", "A real form can lie above another if it is made at high pressure or temperature. DFT can also misrank two forms, as r²SCAN puts rutile above anatase, and hcp Co above bcc.", "In our tests on thirteen oxides of pentavalent V, the gap in r²SCAN was from 13% narrower than the measured one to 30% wider, and more often wider."], "caution": "Some of these results are doubtful; see the notes after them.", "values": {"electron_mass_mₑ": 3.3, "electron_masses_by_direction_mₑ": {"along c": 2.1, "along b": 3.1, "along a": 9.4}, "electron_density_of_states_mass_mₑ": 4.6, "effective_density_of_conduction_states_at_300_K_per_cm3": 2.4e+20, "conduction_bottom_at": "near k = (0, 0.37, 0)", "distance_to_the_next_conduction_band_eV": 0.0, "hole_mass_mₑ": 4.2, "hole_masses_by_direction_mₑ": {"along a": 3.0, "along c": 3.4, "along b": 10}, "hole_density_of_states_mass_mₑ": 8.6, "effective_density_of_valence_states_at_300_K_per_cm3": 6.3e+20, "valence_top_at": "Γ", "distance_to_the_next_valence_band_eV": 0.0}, "structure": {"cell": {"a": 14.141, "b": 5.76, "c": 4.891}, "sites": [["Cd", "4c", 0, 0.2184, 0.25], ["V", "8d", 0.1667, 0.3123, 0.7282], ["O", "8d", 0.0904, 0.117, 0.616], ["O", "8d", 0.1055, 0.4227, 0.017], ["O", "8d", 0.2467, 0.3484, 0.3974]], "relaxed_in": "r²SCAN", "starting_structure": "a measured one from the Crystallography Open Database"}, "ground_state": {"method": "r²SCAN", "program": "dft", "energy_above_hull_meV_per_atom": 22, "magnetic_order": "none"}, "notes_on_the_results": {"notes": ["The remaining notes are on the crystal's structure and ground state.", "The crystal lies 22 meV per atom above another structure of this formula, one from the Materials Project in space group C2/m."], "on_the_method": {"known_error": "We have no test on bands as narrow as its electrons' and holes', whose masses depend strongly on the functional, and whose real carriers often hop as small polarons."}}, "run_times": {"this_property": ["r²SCAN single point with band energies, 6 runs (36 atoms, 24 k-points): from 10 s (bands at 33 k-points) to 47 s (bands at 320 k-points) on 16 vCPUs (AMD EPYC), summing to 3.4 min.", "r²SCAN single point with band energies (36 atoms, 24 k-points, bands at 2 k-points): 11 s on 4 vCPUs (AMD EPYC).", "BoltzTraP2, band interpolation and Boltzmann transport (36 atoms, 18 bands, 536 irreducible k-points): 18 s on 4 vCPUs (AMD EPYC).", "Together these used 56 vCPU-minutes."]}}